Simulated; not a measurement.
{"formula": "Ba2Al2O5", "space_group": "Imma", "property": "Seebeck coefficient against doping and temperature", "of": {"carriers": "holes"}, "method": {"name": "Boltzmann equation at a constant relaxation time, on r²SCAN's bands with spin–orbit coupling", "program": "The DFT code and BoltzTraP2 26.3.1", "known_error": "In our only tests with gaps over 1 eV in r²SCAN, on three oxides and TiCoSb, whose gaps reach 2.2 eV, it fell short of all 14 measured coefficients, typically by a third."}, "notes": ["BoltzTraP2 interpolated the bands from 116 k-points that symmetry leaves distinct, and misses further points near the edges by about 1 meV.", "Each mass is that of one parabolic band with as many holes and the same conductivity or Seebeck coefficient.", "While one sign of carrier conducts, the coefficient depends on how the relaxation time changes with energy, and not on its length. The second set of values has scattering in proportion to the density of states, which in doped crystals missed measurements by more, nearly always falling short, and sometimes had the wrong sign.", "Doping only moves the Fermi level in the static crystal's bands, which is crude at 10²¹ per cm³. Phonon drag and polarons are left out, and whether the crystal can be so doped or so heated isn't calculated.", "The remaining notes are on the crystal's structure and ground state.", "The gap in r²SCAN is typically 20 to 30% too narrow, by our tests."], "caution": "Some of these results are doubtful; see the notes after them.", "values": {"net_doping_per_cm3": [1e+18, 1e+19, 1e+20, 1e+21], "seebeck_coefficient_microvolt_per_K": {"300 K": [660, 462, 268, 126], "600 K": [769, 570, 374, 189], "900 K": [817, 619, 421, 227]}, "seebeck_coefficient_with_scattering_by_density_of_states_microvolt_per_K": {"300 K": [610, 412, 214, 37], "600 K": [691, 493, 295, 110], "900 K": [749, 550, 353, 162]}, "seebeck_coefficient_by_axis_microvolt_per_K": {"a": {"300 K": [671, 473, 280, 132], "600 K": [771, 573, 376, 186], "900 K": [812, 613, 415, 219]}, "b": {"300 K": [1020, 822, 612, 324], "600 K": [942, 743, 542, 324], "900 K": [940, 742, 542, 337]}, "c": {"300 K": [622, 424, 228, 77], "600 K": [739, 541, 346, 177], "900 K": [817, 618, 422, 236]}}, "conductivity_over_relaxation_time_1e18_per_ohm_m_s": {"300 K": [0.013, 0.13, 1.3, 11], "600 K": [0.01, 0.1, 0.99, 9.0], "900 K": [0.0075, 0.075, 0.74, 6.9]}, "conductivity_over_relaxation_time_by_axis_1e18_per_ohm_m_s": {"a": {"300 K": [0.029, 0.29, 2.9, 28], "600 K": [0.024, 0.24, 2.4, 22], "900 K": [0.018, 0.18, 1.8, 16]}, "b": {"300 K": [9.4e-05, 0.00096, 0.011, 0.38], "600 K": [0.00058, 0.0058, 0.06, 0.76], "900 K": [0.00087, 0.0087, 0.088, 0.95]}, "c": {"300 K": [0.0095, 0.095, 0.9, 5.2], "600 K": [0.0054, 0.054, 0.52, 4.2], "900 K": [0.0038, 0.038, 0.37, 3.4]}}, "fermi_level_below_the_valence_band_top_eV": {"300 K": [-0.14, -0.08, -0.02, 0.08], "600 K": [-0.34, -0.22, -0.1, 0.03], "900 K": [-0.57, -0.39, -0.21, -0.02]}, "conductivity_mass_in_electron_masses": {"300 K": [2.2, 2.2, 2.2, 2.5], "600 K": [2.8, 2.8, 2.9, 3.1], "900 K": [3.8, 3.8, 3.8, 4.1]}, "seebeck_mass_in_electron_masses": {"300 K": [3.6, 3.6, 3.7, 4.8], "600 K": [4.2, 4.2, 4.2, 4.4], "900 K": [4.1, 4.1, 4.1, 4.0]}, "highest_power_factor_over_relaxation_time_1e10_W_per_m_K2_s": {"300 K": 18, "600 K": 32, "900 K": 36}, "doping_at_that_power_factor_per_cm3": {"300 K": 1e+21, "600 K": 1e+21, "900 K": 1e+21}, "seebeck_coefficient_at_that_power_factor_microvolt_per_K": {"300 K": 126, "600 K": 189, "900 K": 227}, "gap_of_these_bands_eV": 3.22}, "structure": {"cell": {"a": 5.687, "b": 14.811, "c": 5.812}, "sites": [["Ba", "8h", 0, 0.1184, 0.5072], ["Al", "4a", 0, 0, 0], ["Al", "4e", 0, 0.25, 0.0748], ["O", "4c", 0.25, 0.25, 0.25], ["O", "8g", 0.25, 0.0063, 0.25], ["O", "8h", 0, 0.1399, 0.9576]], "relaxed_in": "r²SCAN", "starting_structure": "a guess, made by putting other elements into a known structure and scaling its cell"}, "ground_state": {"method": "r²SCAN", "program": "dft", "energy_above_hull_meV_per_atom": 141, "magnetic_order": "none"}, "notes_on_the_results": {"notes": ["The bands have a gap of 3.22 eV, against a gap of 3.22 eV without spin–orbit coupling.", "Within 0.3 eV of their top, the valence bands have maxima at Γ (one valley), at the zone-boundary point k = (0, 0.5, 0.5) (one valley, 0.12 eV lower), at a point near k = (0.35, 0, 0.38) (4 valleys, 0.12 eV lower), at the zone-boundary point k = (0, 0.5, 0.5) (one valley, 0.20 eV lower) and further off at other points. Here k is in the reciprocal axes of the conventional cell. Valleys with a barrier of under 15 meV between them count as one.", "The values without an axis are for grains of all orientations side by side. It can conduct under 5% as well along b as it does at best, so the coefficient there is of little use.", "The highest power factor is sought among the dopings of 10¹⁷ to 10²¹ per cm³ that give the coefficient the carriers' own sign, and leave the Fermi level within 0.5 eV of the gap. At 300, 600 and 900 K it is still rising at one of those limits.", "The remaining notes are on the crystal's structure and ground state.", "The crystal's relaxation began in space group Ima2 with 18 atoms in the primitive cell, and ended within 0.03 Å of the higher symmetry of space group Imma."]}, "run_times": {"this_property": ["r²SCAN+SOC single point with band energies, 3 runs (18 atoms, 36 k-points): from 16 s (bands at 27 k-points) to 32 s (bands at 85 k-points) on 16 vCPUs (AMD EPYC), summing to 66 s.", "BoltzTraP2, band interpolation and Boltzmann transport (18 atoms, 13 bands, 116 irreducible k-points): 5 s on 4 vCPUs (Intel Xeon).", "BoltzTraP2, band interpolation and search for valleys (18 atoms, 13 bands, 116 irreducible k-points): 2 s on 4 vCPUs (Intel Xeon).", "Together these used 18 vCPU-minutes."]}}